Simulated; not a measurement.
{"formula": "EuCuGa2", "space_group": "Cmcm", "property": "orbital make-up of the electronic states", "method": {"name": "r²SCAN, with Löwdin's projections of the states", "program": "our DFT code", "known_error": "In our tests on 61 crystals, our DFT code and VASP agreed within 0.05 eV on a centre and 1 point on a share nine times in ten, but another choice of orbitals often changes a share by 10 to 60% of itself, and typically moves a centre by 0.1 eV, or by 0.3 for an early metal's d and 0.7 for a metal's p."}, "notes": ["Our DFT code projects the states on free atoms' orbitals, made orthogonal by Löwdin's method, and our own script averages over energy, so counts and shares are approximate.", "A shell's centre is the mean energy of the middle 80% of its filled states, over all its element's atoms, and its marks are the means around their 10% and 90% points. Its count includes its share of the bonds, so a formally empty shell has one too.", "Energies are from the Fermi level, and states are counted down to −12 eV, or −17 for Eu 5d, Ga 4s and Ga 4p. A shell may have gaps between its marks, so its centre is a mean and needn't be a level. Weight in a distant band can pull a mark far out, and the centre too.", "Densities of states are of both spins, and are converged to about 5%, except beside narrow peaks and in dips. Those at the Fermi level are averaged over about 0.1 eV, so beside a steep edge they take in its tail.", "The rest of the states lies in shells that aren't named, such as most elements' outer s, or in no orbital, as between the atoms. Most metals' empty p shells aren't projected on, so their neighbours' counts and shares take in part of that weight.", "The d shell of Eu is wide enough to take in part of the neighbours' states, so its weight in the filled states and at the Fermi level can be too high.", "These states are calculated without spin–orbit coupling, which would split Eu 4f.", "The remaining notes are on the crystal's structure and ground state.", "r²SCAN puts Eu's filled 4f levels too high, which narrows the gap of a compound of divalent Eu or closes it, and its volume can be 5% too small.", "r²SCAN can choose the wrong magnetic order in a metal."], "structure": {"cell": {"a": 4.063, "b": 11.243, "c": 6.879}, "sites": [["Eu", "4c", 0, 0.0541, 0.25], ["Cu", "4c", 0, 0.7776, 0.25], ["Ga", "8f", 0, 0.3358, 0.0589]], "relaxed_in": "r²SCAN", "starting_structure": "a calculated one from the Alexandria database"}, "values": {"filled_shells": {"Eu 5d": {"electrons_per_atom": 1.7, "centre_eV": -2.7, "lower_mark_eV": -7.5, "upper_mark_eV": -0.3}, "Eu 4f": {"electrons_per_atom": 6.8, "centre_eV": -0.35, "lower_mark_eV": -0.5, "upper_mark_eV": -0.2}, "Cu 3d": {"electrons_per_atom": 9.7, "centre_eV": -3.56, "lower_mark_eV": -4.3, "upper_mark_eV": -2.7}, "Ga 4s": {"electrons_per_atom": 1.1, "centre_eV": -6.3, "lower_mark_eV": -9.1, "upper_mark_eV": -1.9}, "Ga 4p": {"electrons_per_atom": 2.2, "centre_eV": -2.77, "lower_mark_eV": -7.1, "upper_mark_eV": -0.5}}, "states_at_the_fermi_level_per_eV_per_atom": 0.47, "mean_states_per_eV_per_atom_in_ranges_from_the_fermi_level": {"−1.5 to 0 eV": 1.59, "−0.3 to 0 eV": 1.83, "0 to 0.3 eV": 0.41, "0 to 1.5 eV": 0.38}, "shares_at_the_fermi_level_percent": {"Eu 4f": 37, "Ga 4p": 30, "Eu 5d": 20, "Cu 3d": 4, "Ga 4s": 4, "the rest": 4}, "states_at_the_fermi_level_per_eV_per_atom_of_its_element": {"Eu 5d": 0.38, "Eu 4f": 0.71, "Cu 3d": 0.078, "Ga 4s": 0.039, "Ga 4p": 0.29}}, "ground_state": {"method": "r²SCAN", "program": "our DFT code", "energy_above_hull_meV_per_atom": 24, "magnetic_order": "antiferromagnetic"}, "notes_on_the_results": {"notes": ["Within 1.5 eV of the Fermi level the density of states, per eV and atom and averaged over about 0.1 eV, is highest (6.68) at −0.35 eV. It stays above half of that from −0.47 to −0.23 eV. Within 1.5 eV of the Fermi level it is lowest (0.34) at +0.50 eV."]}, "run_times": {"this_property": ["Our DFT code, r²SCAN single point with density of states (16 atoms, 175 k-points, 1,080-point k-mesh for the density of states, spin-polarised): 81 s on 16 vCPUs (AMD EPYC)."]}}